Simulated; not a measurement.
{"formula": "Ag2ZnSiS4", "space_group": "Pc", "property": "surface energy and band edges", "of": {"face": "(1 0 0)", "terminations": ["half a plane of Ag, with S at 0.77 Å beneath it as cut", "half a plane of Ag, with S at 0.92 Å and Zn at 1.29 Å beneath it as cut"]}, "method": {"name": "r²SCAN on a slab", "program": "dft"}, "notes": ["The cut leaves half of one plane on each side, and a face that ends in a whole plane can have very different values.", "The cut breaks 9.0 Ag–S (2.51 to 2.62 Å) and 3.0 Zn–S (2.33 Å) bonds per nm², for the two new faces together.", "The slab's two sides differ, so its energy and stress are their means, and any pair of numbers is in the order of the terminations.", "The slab is bare and stoichiometric. A learned potential (PET-OMat) chose its cut.", "The remaining notes are on the crystal's structure and ground state.", "r²SCAN puts Cu's and Ag's filled d levels too high, so such a compound's gap is typically 0.6 to 1.1 eV too narrow, and can close."], "caution": "Some of these results are doubtful; see the notes after them.", "values": {"mean_surface_energy_J_per_m2": null, "ionisation_energy_eV": null, "electron_affinity_eV": null}, "structure": {"cell": {"a": 6.427, "b": 6.551, "c": 10.162, "beta": 128.79}, "sites": [["Ag", "2a", 0, 0.1533, 0], ["Ag", "2a", 0.2337, 0.3202, 0.7472], ["Zn", "2a", 0.7421, 0.3143, 0.2419], ["Si", "2a", 0.4978, 0.1838, 0.4949], ["S", "2a", 0.1528, 0.1996, 0.4813], ["S", "2a", 0.4096, 0.3156, 0.2731], ["S", "2a", 0.6123, 0.1267, 0.0072], ["S", "2a", 0.8165, 0.3403, 0.7187]], "relaxed_in": "r²SCAN", "starting_structure": "a calculated one from the Materials Project", "slab": {"atoms": 64, "thickness_A": 20.0, "surface_cell": {"a": 6.55, "b": 10.16, "gamma": 90.0}}}, "ground_state": {"method": "r²SCAN", "program": "dft", "energy_above_hull_meV_per_atom": 0, "magnetic_order": "none"}, "notes_on_the_results": {"notes": ["As cut, the slab has an electric field inside, from a polar cut or from charge that passes between its sides, and it wasn't relaxed. Another termination of this face needn't have one. Such a field tilts a slab's levels, and makes its energy depend on its thickness. So its figures are unreliable, and none is given as a value."], "on_the_method": {"known_error": "None applies, since it gives no value."}}, "run_times": {"this_property": ["The learned potential PET-OMat, screening and relaxations of candidate slabs, 4 runs (at most 128 atoms): from 53 s (1 face) to 9.4 min (16 faces) on 16 vCPUs (AMD EPYC), summing to 15 min.", "r²SCAN relaxation in a fixed cell, 4 runs (cell with vacuum): from 54 s (32 atoms, 9 k-points, 5 steps) to 19 min (128 atoms, 4 k-points, 8 steps) on 16 vCPUs (AMD EPYC), summing to 32 min.", "r²SCAN single point, 16 runs: from 19 s (32 atoms, 12 k-points, cell with vacuum) to 11 min (144 atoms, 4 k-points, cell with vacuum) on 16 vCPUs, summing to 51 min.", "r²SCAN single point, 6 runs: from 12 s (16 atoms, 48 k-points) to 30 s (32 atoms, 20 k-points) on 4 vCPUs (AMD EPYC), summing to 1.7 min.", "r²SCAN single point (144 atoms, 18 k-points, cell with vacuum): 16 min on 32 vCPUs (AMD EPYC).", "r²SCAN single point with band energies, 2 runs (cell with vacuum): 94 s (48 atoms, 12 k-points, bands at 20 k-points) and 32 min (128 atoms, 4 k-points, bands at 14 k-points) on 16 vCPUs (AMD EPYC).", "r²SCAN single point with band energies, 2 runs (16 atoms, bands at 1 k-point): 9 s (24 k-points) and 12 s (36 k-points) on 4 vCPUs (AMD EPYC).", "HSE06 single point with band energies (16 atoms, 36 k-points, bands at 1 k-point): 3.2 min on 16 vCPUs (Intel Xeon).", "HSE06 single point (32 atoms, 4 k-points, cell with vacuum): 4.7 min on 16 vCPUs (Intel Xeon).", "HSE06 single point (96 atoms, 2 k-points, cell with vacuum): 27 min on 32 vCPUs (Intel Xeon).", "Together these used 61 vCPU-hours.", "These runs were for 6 cuts of its faces together."]}}